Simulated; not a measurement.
{"material": "amorphous Ta₆₉Ba₁₈Bi₁₃ oxide", "family": "optical oxide films and glasses", "design": {"base": "Ta", "second": "Ba", "second_percent": 18, "third": "Bi", "third_percent": 13, "fourth": null, "fourth_percent": 0}, "nominal_atomic_percent": {"Ba": 5.81, "Bi": 4.19, "O": 67.74, "Ta": 22.26}, "method": "One cell of this glass, which learned potentials quenched from the melt and DFT then relaxed. One cell's values scatter about the glass's. Springs kept the hot anions from pairing. So fast a quench leaves more disorder than a real glass has, and the composition may really crystallise or unmix. VASP then calculated the cells in r²SCAN+rVV10 at one k-point, without spin. A cell counts as relaxed if no force is over 0.15 eV/Å. A learned potential proposes how the ions follow a strain or a field, and directions in which it slides are pinned. That can leave one cell's modulus a fifth too high. The moduli are Voigt's averages, an upper bound. Neighbours are counted within 1.32 times the cation's usual distance to its three nearest anions, and their means are over the cations. The mean bond length averages each kind of bond's median. The formation energy is from the elements' crystals and molecules, whose runs had their own cutoff and k-meshes, with no correction. The electrons' responses are plain r²SCAN's. The spectrum is of independent electrons on a finer mesh, with the empty bands raised by HSE06's shift. Tauc's line is fitted where α is 30,000 to 200,000 per cm, and no gap is given where it ends well below the cells' lowest transitions. The index is at 633 nm, from ε∞ in a finite field, with that spectrum's dispersion.", "check_against_measurements": {"summary": "Against measurements on dense films and bulk glasses of oxides and oxynitrides, this method's mean error, and its root-mean-square error in a change, were: density 1% low and 5% (45 cases); Young's modulus 18% low and 21% (29 cases); index 1% high and 3% (34 cases); dielectric constant κ 3% low and 37% (76 cases); Tauc gap 13% low and 23% (31 cases, and 1 with no value). Over amorphous materials of all sorts, they were 1% high and 2% for 50 bond lengths, and 1% high and 13% for 53 coordination numbers. No formation energy or thermal conductivity was compared.", "properties": {"density": {"bar": "met", "least_change_taken_as_resolved": "12%"}, "Young's modulus": {"bar": "missed, with an error in a change of 21% (23% among films), against a bar of 11% and 64% for predicting no change", "least_change_taken_as_resolved": "26%"}, "refractive index": {"bar": "missed, with an error in a change of 4.1% among films, against a bar of 3.5% and 19% for predicting no change", "least_change_taken_as_resolved": "7%"}, "dielectric constant κ": {"bar": "missed, with an error in a change of 37% (45% among films), against a bar of 15% and 90% for predicting no change", "least_change_taken_as_resolved": "57%"}, "Tauc gap": {"bar": "missed, with an error in a change of 23%, against a bar of 9% and 39% for predicting no change", "least_change_taken_as_resolved": "26%"}, "mean bond length": {"bar": "missed, with an error in a change of 2.7% among films, against a bar of 2% and 22% for predicting no change", "least_change_taken_as_resolved": "4%"}, "mean coordination number": {"bar": "missed, with an error in a change of 13% (15% among films), against a bar of 10% and 69% for predicting no change", "least_change_taken_as_resolved": "17%"}}}, "atoms_in_the_cell": {"Ba": 5, "Bi": 4, "O": 66, "Ta": 22}, "density_g_per_cm3": 7.172, "youngs_modulus_gpa": 56.364, "mean_coordination": 5.839, "mean_bond_length_angstrom": 2.191, "formation_energy_ev_per_atom": -2.905, "static_dielectric_constant": 15.827, "refractive_index": 2.013, "tauc_gap_ev": 4.47, "bulk_modulus_gpa": 46.143, "shear_modulus_gpa": 21.738, "electronic_dielectric_constant": 3.888, "hse06_gap_between_levels_at_gamma_ev": 3.978, "failures": [], "structure_from_the_learned_potential": {"cubic_cell_side_angstrom": 11.612, "positions_angstrom": {"Ba": [[7.364, 9.675, 10.317], [7.665, 8.17, 4.678], [6.5, 3.006, 7.187], [10.815, 9.938, 6.668], [2.871, 0.297, 8.372]], "Bi": [[3.617, 2.405, 2.163], [2.601, 8.842, 4.574], [1.22, 5.869, 5.089], [3.476, 5.99, 10.747]], "O": [[0.056, 3.215, 8.209], [1.332, 9.455, 8.111], [11.507, 2.756, 0.97], [9.789, 10.487, 9.591], [0.943, 7.773, 5.952], [6.136, 3.039, 0.623], [11.311, 6.983, 8.229], [9.012, 10.502, 4.743], [9.588, 6.17, 3.556], [9.954, 0.901, 6.331], [4.528, 7.442, 0.187], [10.59, 0.219, 0.705], [7.576, 5.628, 7.41], [0.566, 4.553, 10.616], [4.638, 10.194, 5.712], [9.564, 4.412, 11.453], [4.98, 5.477, 8.196], [9.29, 7.938, 6.549], [4.989, 4.658, 5.519], [1.586, 11.519, 2.085], [7.511, 5.071, 4.574], [3.977, 8.99, 2.794], [3.441, 7.976, 7.213], [4.523, 1.454, 6.342], [10.447, 6.946, 0.898], [11.03, 1.106, 3.428], [5.754, 6.576, 3.026], [1.027, 10.578, 4.59], [0.055, 0.582, 8.279], [6.439, 3.114, 3.182], [5.769, 7.94, 8.96], [1.321, 1.377, 5.881], [6.7, 5.522, 10.63], [2.297, 7.206, 9.634], [3.295, 0.499, 4.093], [8.458, 2.745, 5.31], [5.815, 0.552, 3.224], [8.475, 1.033, 2.982], [7.042, 0.399, 9.394], [9.764, 3.658, 2.862], [7.324, 3.071, 9.912], [9.923, 5.375, 6.153], [4.564, 1.807, 9.733], [4.115, 4.29, 2.898], [3.217, 6.565, 4.769], [6.913, 0.552, 5.604], [9.526, 4.735, 8.787], [6.29, 0.512, 0.528], [5.557, 7.408, 6.116], [7.036, 9.581, 7.088], [11.146, 9.248, 1.832], [8.48, 2.287, 0.935], [0.168, 5.255, 2.165], [6.663, 8.948, 1.532], [8.397, 7.268, 9.173], [2.272, 5.704, 7.058], [1.79, 2.487, 3.093], [10.105, 1.974, 10.104], [7.828, 5.25, 1.515], [11.032, 3.298, 5.378], [2.744, 3.535, 0.574], [4.723, 10.36, 8.621], [0.894, 11.15, 10.734], [1.204, 7.57, 3.256], [1.863, 6.179, 0.636], [1.611, 8.872, 0.573]], "Ta": [[5.324, 9.162, 7.386], [9.71, 5.472, 1.879], [6.702, 6.332, 8.892], [11.414, 2.09, 6.692], [10.903, 0.221, 9.937], [1.359, 0.704, 3.975], [4.162, 6.198, 6.549], [6.823, 1.621, 2.021], [4.974, 0.292, 5.034], [9.522, 6.551, 7.689], [8.625, 0.641, 4.915], [10.641, 3.759, 9.781], [6.196, 1.556, 10.463], [7.615, 4.108, 11.547], [10.166, 1.741, 1.85], [0.593, 7.535, 1.514], [1.56, 7.669, 7.963], [1.077, 4.274, 0.795], [0.612, 10.49, 0.943], [5.193, 7.984, 1.849], [9.275, 4.325, 4.734], [5.718, 4.804, 3.785]]}}, "structure_relaxed_by_dft": {"cubic_cell_side_angstrom": 11.495, "positions_angstrom": {"Ba": [[7.253, 9.482, 10.322], [7.626, 8.098, 4.597], [6.429, 2.991, 7.059], [10.652, 9.836, 6.737], [2.815, 0.29, 8.321]], "Bi": [[3.728, 2.46, 1.801], [2.578, 8.66, 4.581], [1.021, 5.801, 5.099], [3.457, 5.879, 10.73]], "O": [[0.194, 3.172, 8.262], [1.377, 9.405, 8.064], [11.292, 2.786, 0.78], [9.697, 10.324, 9.545], [0.84, 7.721, 5.95], [6.004, 2.814, 0.611], [11.171, 7.008, 8.25], [8.989, 10.401, 4.741], [9.405, 6.088, 3.531], [9.856, 0.932, 6.323], [4.569, 7.418, 0.195], [10.54, 0.218, 0.663], [7.542, 5.484, 7.385], [0.574, 4.605, 10.705], [4.363, 10.182, 5.695], [9.338, 4.427, 11.401], [4.928, 5.3, 8.0], [9.099, 7.898, 6.596], [4.842, 4.561, 5.263], [1.667, 11.485, 2.061], [7.421, 4.945, 4.594], [3.922, 8.974, 2.819], [3.369, 7.873, 7.059], [4.435, 1.493, 6.324], [10.208, 6.945, 0.887], [11.051, 1.23, 3.359], [5.729, 6.588, 3.075], [1.078, 10.595, 4.604], [0.055, 0.569, 8.224], [6.306, 2.887, 3.173], [5.647, 7.798, 8.808], [1.36, 1.488, 5.805], [6.479, 5.415, 10.582], [2.244, 7.126, 9.613], [3.311, 0.934, 3.936], [8.4, 2.698, 5.208], [5.781, 0.313, 3.167], [8.469, 0.947, 2.956], [7.071, 0.315, 9.188], [9.701, 3.617, 2.821], [7.221, 3.025, 9.791], [9.891, 5.416, 6.094], [4.539, 1.665, 9.66], [4.288, 4.371, 2.431], [3.075, 6.454, 4.652], [6.782, 0.56, 5.567], [9.586, 4.718, 8.784], [6.347, 0.317, 0.453], [5.457, 7.292, 5.998], [6.869, 9.504, 6.855], [11.043, 9.195, 1.708], [8.374, 2.228, 0.905], [0.065, 5.325, 2.094], [6.653, 8.908, 1.582], [8.237, 7.138, 9.179], [2.195, 5.632, 6.99], [1.756, 2.958, 2.566], [9.962, 1.941, 10.003], [7.573, 5.057, 1.642], [10.916, 3.306, 5.414], [2.823, 3.534, 0.176], [4.689, 10.223, 8.603], [0.971, 11.048, 10.605], [1.031, 7.526, 3.273], [1.991, 6.054, 0.858], [1.715, 8.724, 0.632]], "Ta": [[5.189, 9.061, 7.291], [9.523, 5.427, 1.802], [6.568, 6.188, 8.817], [11.349, 2.076, 6.737], [10.773, 0.207, 9.91], [1.382, 0.735, 3.921], [4.084, 6.055, 6.379], [6.779, 1.41, 2.009], [4.871, 0.347, 4.994], [9.409, 6.486, 7.697], [8.528, 0.645, 4.918], [10.651, 3.73, 9.839], [6.205, 1.418, 10.304], [7.433, 4.006, 11.466], [10.078, 1.743, 1.776], [0.547, 7.396, 1.514], [1.536, 7.603, 7.948], [1.223, 4.124, 1.048], [0.763, 10.353, 0.902], [5.153, 7.964, 1.873], [9.247, 4.301, 4.689], [5.758, 4.731, 3.614]]}}, "run_times": ["melt and quench on the learned potential PET-MAD-S 1.6 (with VASP's single points, to correct its pressure), 6 runs (97 to 99 atoms): 7,895 to 9,243 s each on 4 vCPUs (AMD EPYC).", "r²SCAN+rVV10 relaxation in VASP, 6 runs (97 to 99 atoms): 896 to 2,714 s each on 16 vCPUs (AMD EPYC, Intel Xeon).", "r²SCAN response to a field in VASP, 4 runs (97 to 99 atoms): 1,306 to 2,745 s each on 16 vCPUs (AMD EPYC, Intel Xeon).", "r²SCAN response to a field in VASP (again, by damped steps, as the Born charges had missed their sum rule), 3 runs (99 atoms): 2,243 to 4,596 s each on 16 vCPUs (AMD EPYC, Intel Xeon).", "r²SCAN+rVV10 force constants in VASP, 4 runs (97 to 99 atoms): 526 to 841 s each on 16 vCPUs (AMD EPYC, Intel Xeon).", "r²SCAN+rVV10 elastic constants in VASP, 6 runs (97 to 99 atoms): 1,013 to 1,351 s each on 16 vCPUs (AMD EPYC, Intel Xeon).", "HSE06 levels in VASP, 4 runs (97 to 99 atoms): 298 to 474 s each on 16 vCPUs (AMD EPYC, Intel Xeon).", "r²SCAN optical spectrum in VASP, 4 runs (97 to 99 atoms): 538 to 1,326 s each on 16 vCPUs (AMD EPYC, Intel Xeon)."]}